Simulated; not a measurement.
{"material": "amorphous La₂Si₂O₇", "defect": "interstitial Na", "method": "These results are calculated by density functional theory, in the hybrid HSE06 unless a key names another functional. The film is modelled by 6 periodic cells, with no surface, which were chosen from 8 for a low energy, a wide gap and few dangling bonds. First the learned potential PET-MAD-S 1.6 quenched them from the melt at about 70 K/ps, with springs to keep hot anions from pairing. r²SCAN then aged each by keeping whichever of over 100 local disturbances lowered it, and r²SCAN+rVV10 relaxed it to zero stress. Plain r²SCAN then relaxed its atoms once more. Each site is a random hollow of a cell. The film only relaxes about the defect, and isn't melted or annealed with it, so an impurity that was there during growth may be bonded otherwise. The search can move the defect by a bond or more, and to another place at each charge. Our plane-wave PAW DFT code relaxed each charge at fixed volume and spin, first in r²SCAN (500 eV) from distorted starts and from the neighbouring charges' structures, and then in HSE06 (450 eV) from the best of those, at Γ. Spin–orbit coupling and zero-point motion are left out. Charged cells have Kumagai and Oba's correction, and vertical levels that of Gake et al., both in our own code, with the film's dielectric constants from perturbation theory in r²SCAN, at Γ in one to three of its cells.", "known_error": "In our tests, mostly on vacancies, H and main-group guests in oxides and nitrides, a site's thermodynamic level in HSE06 moved by 0.05 eV in VASP at the same structures (root mean square), by 0.2 in a cell four times as large, and by 0.2 with 60% more starts, which moved a mean of six sites by 0.1. Most hardly moved, and a few by 1 eV or more. Those starts moved HSE06's vertical levels by 0.4 eV, and formation energies in both HSE06 and r²SCAN by 0.2, apart from two sites in Si₃N₄. Where we compared them, HSE06's gaps of such cells lay from about 1.5 eV under measured ones (SiO₂ and AlN) to about 1 over (Nb₂O₅), so whether a level near an edge is in a real film's gap isn't settled.", "check_against_measurements": "In HSE06, eleven vertical levels in amorphous oxides were 0.9 eV from measured absorption, photoemission and detrapping energies (root mean square), which misses our bar of 0.6, though an absorption also has the attraction that these leave out. The error in a change was 1.2 eV, against 2.1 for predicting none. HSE06's thermodynamic levels in two silicate glasses failed against redox potentials in melts: under 80% of pairs were in order, and changes were worse than predicting none. A melt compensates each charge and these cells don't, and the errors follow the defect's charge, by about 1 eV for each unit.", "definitions": "A level is the Fermi level at which two relaxed charges are equal in energy, whatever barrier lies between them. A vertical level keeps the atoms of its first charge, and has no attraction between electron and hole. Each method's edges are its own highest filled and lowest empty levels of the same cell with nothing added. They can be tail states, and they and the film's own traps can lie on the miscoordinated atoms that a fast quench leaves. U is the level at which a charge gains an electron less that at which it loses one. It is given only at sites where every carrier is on or beside the defect, and the spin on the Na changes in both steps with no bond between anions made or broken, so its mean needn't be the difference of the mean levels. A carrier counts as spread if under about half of it lies in a sphere of 15 atoms' volume. So small a cell can't hold a shallow, hydrogen-like state. A state with no unpaired electron is spin-restricted. Each method has its own state of each charge, which is the lowest that it found, except that one with a spread carrier has to be 0.7 eV lower to count, and one with a carrier trapped elsewhere 0.5 eV. Charges that weren't tried can be lower, as the film itself can trap further carriers. A bond is any contact within 0.45 Å of the covalent radii's sum that no third atom bridges at over 80°. Formation energies have the Fermi level at the method's own valence edge, and exchange atoms with bcc Na. They leave out what the glass itself gained, where undoing the defect shows a gain. If the Na held all the change, its formal valence would be the charge. An atom's spin or share is that in its Voronoi cell.", "charges_tried": ["+1", "0"], "site": "3 of 6", "place_angstrom": [10.92, 10.49, 4.65], "the_host_cells_atoms_by_number_of_bonds_in_r2scan": {"La": {"6": 5, "7": 5, "8": 8, "9": 2}, "O": {"2": 6, "3": 41, "4": 23}, "Si": {"4": 20}}, "structure_before_relaxing_made_from_the_r2scan_host": {"lattice_angstrom": [[11.81, 0.289, 0.08], [0.31, 12.136, 0.123], [0.08, 0.119, 11.095]], "positions_angstrom": {"La1": [2.9, 0.61, 9.01], "La2": [9.07, 11.28, 7.89], "La3": [2.31, 6.81, 6.13], "La4": [4.66, 9.2, 4.37], "La5": [11.25, 7.56, 8.66], "La6": [0.6, 5.82, 1.47], "La7": [6.81, 10.69, 10.8], "La8": [9.57, 10.45, 2.65], "La9": [7.9, 5.48, 3.85], "La10": [0.97, 10.53, 6.26], "La11": [8.56, 6.99, 11.6], "La12": [9.14, 1.71, 4.58], "La13": [5.06, 5.18, 8.79], "La14": [9.19, 1.2, 11.03], "La15": [0.87, 11.96, 1.95], "La16": [0.75, 3.51, 7.18], "La17": [2.43, 9.13, 9.3], "La18": [5.68, 0.38, 2.59], "La19": [8.43, 3.97, 7.58], "La20": [3.41, 3.12, 1.04], "O21": [3.61, 7.03, 4.22], "O22": [7.1, 0.71, 9.63], "O23": [8.94, 7.86, 9.38], "O24": [3.94, 8.6, 0.26], "O25": [1.64, 11.87, 4.22], "O26": [6.65, 7.6, 4.76], "O27": [5.0, 1.09, 6.69], "O28": [6.82, 0.6, 4.6], "O29": [8.92, 9.14, 4.76], "O30": [3.34, 6.92, 8.65], "O31": [2.51, 10.79, 0.04], "O32": [4.67, 9.29, 6.69], "O33": [6.91, 8.97, 8.21], "O34": [2.03, 9.01, 4.79], "O35": [6.86, 9.89, 3.4], "O36": [3.17, 5.23, 2.19], "O37": [11.98, 10.16, 3.12], "O38": [2.94, 4.69, 10.07], "O39": [4.77, 1.83, 10.42], "O40": [10.56, 5.8, 10.9], "O41": [9.24, 3.58, 9.91], "O42": [4.37, 11.6, 4.32], "O43": [10.91, 11.25, 0.69], "O44": [5.34, 5.19, 3.84], "O45": [10.7, 5.78, 3.21], "O46": [1.29, 7.5, 2.7], "O47": [10.44, 9.49, 6.88], "O48": [10.03, 0.85, 8.82], "O49": [5.5, 2.84, 2.14], "O50": [9.65, 4.89, 5.37], "O51": [5.05, 7.22, 2.17], "O52": [1.03, 3.55, 1.19], "O53": [6.73, 11.1, 6.85], "O54": [10.39, 2.67, 6.82], "O55": [5.1, 10.7, 8.98], "O56": [7.32, 4.92, 1.54], "O57": [7.09, 2.51, 0.25], "O58": [8.72, 7.52, 6.82], "O59": [2.34, 10.97, 8.01], "O60": [1.3, 5.56, 8.09], "O61": [6.45, 3.23, 8.85], "O62": [10.83, 12.27, 6.54], "O63": [1.3, 6.91, 10.31], "O64": [0.58, 4.98, 5.29], "O65": [9.18, 10.7, 10.1], "O66": [11.88, 3.7, 9.9], "O67": [11.14, 1.9, 0.81], "O68": [4.91, 10.83, 1.3], "O69": [2.7, 1.45, 5.34], "O70": [0.65, 1.19, 7.76], "O71": [4.4, 5.44, 6.44], "O72": [7.17, 6.17, 8.38], "O73": [11.66, 9.65, 9.78], "O74": [9.96, 8.83, 0.77], "O75": [7.87, 11.76, 1.43], "O76": [10.86, 7.32, 5.41], "O77": [6.65, 8.42, 11.42], "O78": [1.23, 8.38, 7.42], "O79": [2.95, 1.18, 2.58], "O80": [3.14, 2.72, 7.54], "O81": [4.57, 3.16, 5.2], "O82": [2.78, 9.71, 2.43], "O83": [7.78, 1.22, 6.79], "O84": [5.24, 6.3, 10.8], "O85": [10.06, 0.36, 3.17], "O86": [8.05, 2.83, 2.81], "O87": [6.83, 4.41, 5.77], "O88": [8.32, 7.65, 2.77], "O89": [1.84, 1.67, 10.84], "O90": [10.46, 5.19, 8.32], "Si91": [5.71, 10.0, 7.66], "Si92": [2.77, 0.45, 4.03], "Si93": [7.58, 8.55, 3.9], "Si94": [3.86, 2.16, 6.22], "Si95": [6.98, 3.34, 1.68], "Si96": [10.54, 10.11, 10.84], "Si97": [2.23, 5.96, 9.38], "Si98": [3.55, 10.04, 1.01], "Si99": [6.31, 2.08, 9.98], "Si100": [10.89, 1.29, 7.54], "Si101": [7.85, 7.6, 8.21], "Si102": [5.18, 7.51, 0.56], "Si103": [0.5, 2.51, 0.08], "Si104": [10.47, 4.58, 9.84], "Si105": [1.49, 8.96, 3.25], "Si106": [4.2, 6.11, 3.05], "Si107": [10.94, 5.74, 4.8], "Si108": [9.76, 8.39, 5.94], "Si109": [5.27, 4.61, 5.38], "Si110": [6.45, 0.54, 6.17], "Na111": [10.92, 10.49, 4.65]}}, "gap_in_hse06_ev": 5.94, "gap_in_r2scan_ev": 4.68, "levels": [{"charges": "+1/0", "above_valence_edge_in_hse06_ev": 5.06, "below_conduction_edge_in_hse06_ev": 0.88, "above_valence_edge_in_r2scan_ev": 4.22}], "states_in_hse06": [{"charge": "+1", "unpaired_electrons": 0, "lowest_of_the_charges_tried_at_fermi_levels": "below 5.06 eV", "formation_energy_in_r2scan_ev": -2.86, "correction_included_in_hse06_ev": 0.18, "bonds_of_the_added_Na": "O at 2.19, O at 2.24, O at 2.31, O at 2.42, O at 2.50 Å", "unpaired_electrons_tried_in_either_method": [0], "starts": {"HSE06": 2, "r²SCAN": 9}, "largest_force_ev_per_angstrom": 0.016, "relaxed_positions_of_atoms_that_moved_over_0.15_angstrom": {"La1": [3.27, 0.58, 9.36], "La2": [9.48, 11.43, 7.64], "La3": [1.8, 6.98, 5.88], "La4": [4.92, 9.25, 4.18], "La5": [11.09, 7.65, 8.57], "La6": [0.44, 5.82, 1.7], "La7": [6.97, 10.33, 10.74], "La8": [9.11, 10.92, 2.65], "La9": [7.6, 5.35, 4.03], "La10": [2.16, 10.87, 6.5], "La11": [8.43, 6.89, 11.54], "La12": [9.8, 2.21, 4.45], "La13": [4.95, 5.44, 8.64], "La14": [9.28, 1.28, 10.71], "La15": [0.8, 11.96, 1.74], "La16": [1.44, 3.51, 7.33], "La17": [2.05, 9.02, 9.63], "La18": [5.5, 0.57, 2.14], "La19": [8.27, 4.1, 7.77], "La20": [3.49, 3.52, 0.95], "O21": [3.61, 7.26, 4.38], "O22": [7.35, 1.24, 9.34], "O23": [8.78, 8.1, 9.29], "O24": [3.77, 8.42, 0.26], "O25": [1.69, 12.02, 3.93], "O26": [6.73, 7.59, 4.62], "O27": [5.6, 1.03, 6.04], "O28": [7.02, 0.01, 3.96], "O29": [9.04, 8.98, 4.49], "O30": [3.23, 7.03, 8.82], "O31": [2.41, 10.7, 0.3], "O32": [4.73, 9.99, 6.43], "O33": [6.63, 8.81, 7.92], "O34": [1.8, 9.27, 4.84], "O35": [7.05, 9.52, 2.89], "O36": [2.94, 5.36, 2.43], "O37": [12.1, 10.12, 2.76], "O38": [2.8, 4.5, 9.51], "O39": [5.01, 1.75, 10.74], "O40": [10.47, 5.76, 11.03], "O42": [4.37, 11.53, 3.81], "O43": [10.68, 11.32, 0.69], "O44": [5.08, 5.23, 4.03], "O45": [10.77, 5.26, 3.43], "O46": [1.13, 7.39, 3.21], "O47": [10.33, 9.4, 6.73], "O48": [10.33, 1.05, 8.59], "O49": [5.51, 3.01, 2.14], "O50": [9.46, 4.71, 5.55], "O52": [1.1, 3.74, 1.05], "O53": [7.2, 11.0, 6.56], "O54": [11.16, 2.57, 6.54], "O55": [5.7, 11.04, 8.81], "O57": [7.28, 2.51, 0.43], "O58": [8.59, 7.47, 6.72], "O59": [2.84, 10.82, 8.56], "O60": [1.1, 5.76, 8.01], "O61": [6.28, 3.63, 9.25], "O62": [11.65, 12.04, 6.69], "O63": [1.21, 6.69, 10.45], "O64": [0.49, 4.81, 5.54], "O65": [9.2, 10.93, 9.84], "O67": [11.2, 2.02, 0.71], "O68": [4.93, 10.65, 1.1], "O69": [2.99, 0.96, 5.39], "O70": [1.18, 1.15, 7.93], "O71": [3.68, 5.22, 6.45], "O73": [11.41, 9.4, 10.14], "O74": [9.17, 9.17, 0.75], "O75": [7.72, 11.83, 1.12], "O76": [10.77, 7.11, 5.47], "O77": [6.37, 8.0, 11.16], "O78": [1.2, 8.58, 7.51], "O79": [3.12, 1.5, 2.56], "O80": [3.71, 2.19, 7.57], "O81": [4.33, 3.08, 5.13], "O82": [2.93, 9.38, 2.52], "O83": [8.29, 1.04, 6.0], "O84": [4.69, 5.91, 11.04], "O85": [10.26, 0.45, 3.26], "O86": [8.01, 3.03, 3.05], "O87": [6.3, 4.58, 6.19], "O88": [8.47, 7.16, 2.75], "O89": [1.95, 1.82, 10.84], "O90": [10.21, 5.39, 8.42], "Si91": [5.95, 10.24, 7.44], "Si92": [2.86, 0.49, 3.78], "Si93": [7.76, 8.3, 3.63], "Si94": [4.2, 1.81, 6.1], "Si96": [10.23, 10.18, 10.89], "Si97": [2.09, 5.95, 9.31], "Si98": [3.54, 9.86, 1.07], "Si99": [6.43, 2.29, 10.13], "Si100": [11.47, 1.27, 7.46], "Si102": [4.91, 7.22, 0.57], "Si103": [0.57, 2.63, 0.0], "Si106": [4.02, 6.22, 3.22], "Si107": [10.84, 5.47, 5.02], "Si108": [9.68, 8.28, 5.82], "Si109": [4.83, 4.56, 5.52], "Si110": [6.92, 0.28, 5.53], "Na111": [11.59, 11.02, 4.74]}}, {"charge": "0", "unpaired_electrons": 1, "carriers": "on or beside the defect", "lowest_of_the_charges_tried_at_fermi_levels": "above 5.06 eV", "formation_energy_in_r2scan_ev": 1.36, "bonds_of_the_added_Na": "O at 2.18, O at 2.24, O at 2.37, O at 2.38, O at 2.71 Å", "atoms_with_most_spin": [{"atom": "La12", "spin": 0.2, "from_the_added_atom_angstrom": 3.4, "bonds": "O at 2.19, O at 2.37, O at 2.57, O at 2.64, O at 2.74, O at 2.99 Å"}, {"atom": "La2", "spin": 0.16, "from_the_added_atom_angstrom": 3.6, "bonds": "O at 2.34, O at 2.36, O at 2.36, O at 2.49, O at 2.58, O at 2.63 Å"}, {"atom": "Na111", "spin": 0.16}], "other_minima": [{"uncorrected_energy_over_this_in_hse06_ev": 0.14, "unpaired_electrons": 1, "carriers": "some trapped elsewhere in the film"}], "unpaired_electrons_tried_in_either_method": [1], "starts": {"HSE06": 2, "r²SCAN": 21}, "largest_force_ev_per_angstrom": 0.019, "relaxed_positions_of_atoms_that_moved_over_0.15_angstrom": {"La1": [3.07, 0.69, 9.31], "La2": [9.4, 11.22, 7.65], "La3": [2.07, 6.86, 5.98], "La4": [4.9, 9.2, 4.22], "La6": [0.37, 5.84, 1.55], "La8": [9.43, 10.62, 2.63], "La9": [7.86, 5.33, 3.87], "La10": [2.11, 10.7, 6.46], "La11": [8.34, 6.92, 11.41], "La14": [9.22, 1.18, 10.85], "La15": [0.82, 11.99, 1.81], "La16": [0.94, 3.43, 7.31], "La17": [2.17, 9.03, 9.61], "La18": [5.65, 0.53, 2.52], "La19": [8.41, 3.82, 7.56], "La20": [3.41, 3.31, 1.1], "O21": [3.63, 7.17, 4.28], "O23": [8.91, 7.9, 9.19], "O25": [1.7, 11.92, 4.06], "O27": [5.22, 1.08, 6.63], "O29": [9.17, 8.74, 4.49], "O30": [3.33, 6.98, 8.89], "O31": [2.48, 10.79, 0.28], "O32": [4.66, 9.74, 6.52], "O33": [6.78, 8.78, 7.89], "O34": [1.78, 9.06, 4.82], "O35": [7.12, 9.74, 3.23], "O37": [12.04, 10.14, 2.85], "O39": [4.83, 1.87, 10.62], "O40": [10.41, 5.76, 10.87], "O41": [9.27, 3.49, 9.8], "O42": [4.38, 11.56, 4.17], "O45": [10.63, 5.6, 3.34], "O46": [1.19, 7.4, 2.88], "O47": [10.35, 9.22, 6.83], "O48": [10.19, 0.78, 8.74], "O50": [9.61, 4.58, 5.43], "O53": [6.98, 11.1, 6.76], "O54": [10.8, 2.37, 6.71], "O55": [5.45, 10.8, 8.92], "O58": [8.61, 7.28, 6.64], "O59": [2.69, 10.91, 8.53], "O62": [11.66, 11.88, 6.84], "O63": [1.17, 6.75, 10.37], "O64": [0.58, 4.69, 5.33], "O65": [9.14, 10.75, 9.93], "O69": [2.82, 1.19, 5.46], "O70": [0.96, 1.19, 8.1], "O71": [4.2, 5.45, 6.44], "O73": [11.52, 9.46, 9.91], "O74": [9.59, 8.93, 0.77], "O76": [10.93, 7.0, 5.62], "O78": [1.38, 8.49, 7.48], "O79": [3.12, 1.39, 2.66], "O80": [3.3, 2.57, 7.61], "O82": [2.9, 9.51, 2.54], "O83": [7.95, 1.3, 6.69], "O85": [10.26, 0.43, 3.09], "O87": [6.68, 4.43, 5.89], "O88": [8.25, 7.3, 2.6], "O89": [1.87, 1.76, 11.01], "Si91": [5.85, 10.1, 7.54], "Si93": [7.73, 8.33, 3.71], "Si94": [3.97, 2.04, 6.26], "Si96": [10.36, 10.09, 10.82], "Si100": [11.3, 1.1, 7.62], "Si101": [7.82, 7.52, 8.05], "Si107": [10.92, 5.44, 4.92], "Si108": [9.76, 8.11, 5.86], "Si110": [6.65, 0.54, 6.07], "Na111": [11.52, 11.09, 4.81]}}]}